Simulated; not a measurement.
{"formula": "TiCrGe", "space_group": "Pnma", "property": "magnetocrystalline anisotropy and orbital moments", "method": {"name": "r²SCAN with spin–orbit coupling, in the projected form, by second variation, summed by tetrahedra, without the spins' canting", "program": "dft", "known_error": "On 20 ferromagnetic metals in our tests, given their measured structures and orders, it had the measured easy direction for 16 and the anisotropy constant within a factor of two for 10, but another order can reverse its sign. r²SCAN has no unique form for spins that can tilt. On 60 random magnets with small cells, in the DFT code but with smearing, older PAW data and coarser k-meshes, the spin–orbit part in its multicollinear form, which we trust less, differed from the projected form's by a median of 21%, and had the other sign for 6."}, "notes": ["In the calculated order, spins are opposed in all of the Cr–Cr pairs at 2.62 Å and in none at 3.57 Å. The real crystal's pattern can be another.", "The anisotropy is for 0 K, and includes the dipolar energy. We haven't tested the orbital moments against measurements.", "The remaining notes are on the crystal's structure and ground state.", "r²SCAN puts the magnetic metals Cr, Fe and Co too low in energy beside many of their compounds, so one that has been made can seem unstable, most of all where that element is among its competing phases.", "r²SCAN can give a metal moments that are too large, or that the real one lacks, and can choose the wrong order.", "r²SCAN's large moments on Cr made several metals' volumes over 5% too large in our tests."], "structure": {"cell": {"a": 6.527, "b": 3.566, "c": 7.83}, "sites": [["Ti", "4c", 0.0415, 0.25, 0.1697], ["Cr", "4c", 0.1288, 0.25, 0.5589], ["Ge", "4c", 0.2494, 0.25, 0.8611]], "relaxed_in": "r²SCAN", "starting_structure": "a calculated one from the Open Quantum Materials Database"}, "values": {"anisotropy_constant_MJ_per_m3": 0.03, "anisotropy_energy_meV_per_magnetic_atom": 0.0086, "easy_axis": "b", "hard_axis": "a", "direction_is_clear_of_the_k_point_error": false, "orbital_moments_μB": {"spins along b": {"Ti": -0.006, "Cr": -0.013}, "spins along c": {"Ti": -0.011, "Cr": -0.014}}}, "ground_state": {"method": "r²SCAN", "program": "dft", "energy_above_hull_meV_per_atom": 5, "magnetic_order": "antiferromagnetic"}, "notes_on_the_results": {"notes": ["Spin–orbit coupling is added to the collinear state by second variation. In r²SCAN the spin moments within atomic spheres are Ti ±0.52, Cr ±2.64, Ge ±0.04 μB. The magnetic atoms are taken to be those of Cr.", "The easiest direction comes out as b. Spins along c cost 0.0086 meV per magnetic atom more, and along a, the hardest, 0.0578. The barrier between the first two is K = 0.030 MJ/m³, to within about 0.058 from the k-points and how they are summed. K is too near its error, so which direction is easier isn't settled.", "In meV per magnetic atom, the energy along c less that along b is made of +0.0211 from spin–orbit coupling in second variation with smearing, −0.0004 from removing the smearing and −0.0121 from the dipolar fields between the atoms (without a sample's shape). Half the change in each element's spin–orbit energy is Ti −0.0151, Cr +0.0246, Ge +0.0124. That splits what two elements cause together equally between them, and would add up to the first part if second order were exact.", "Orbital moments are means over a site's atoms, projected on orthogonalised (Löwdin) atomic orbitals, in second variation, and positive where parallel to the atom's spin.", "The dipolar part is summed over the spin density of the run without spin–orbit coupling. It leaves out each atom's field on itself, taking an atom to be all the points that lie nearest to it. With touching spheres as the atoms, it would be −0.0132 meV per magnetic atom, in place of −0.0121.", "In its projected form, r²SCAN sees the spin density only along the direction that is being tested, so a tilt of the spins away from that direction has no exchange field. Symmetry lets the spins cant when they lie along some of these directions. The projected form leaves out the energy of that canting, which can exceed the whole anisotropy, and reverse its sign.", "The finest k-mesh has 1,728 points. The directions' energies are summed on it by tetrahedra, which have no smearing but converge more slowly with the k-mesh. The density, the spin and orbital moments and the elements' shares have a Gaussian smearing of 0.1 eV. The PAW data and the cutoff, of 528 eV, are the defaults of the DFT code."]}, "run_times": {"this_property": ["r²SCAN single point (12 atoms, 216 k-points, spin-polarised): 39 s on 8 vCPUs (Intel Xeon).", "NumPy and SciPy, dipolar sum over the spin density: 5 s on 8 vCPUs (Intel Xeon).", "r²SCAN single point with force-theorem magnetic anisotropy, continued from the converged state (12 atoms, 216 k-points, 1,728-point k-mesh for the non-self-consistent bands, spin-polarised): 4.2 min on 8 vCPUs (Intel Xeon).", "Together these used 39 vCPU-minutes."]}}